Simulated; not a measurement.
{"formula": "Ba2MgPt4Sn3", "space_group": "P-4m2", "property": "relaxed structure and formation energy", "method": {"name": "r²SCAN", "program": "our DFT code", "known_error": "On alloys and other crystals with few anions or none in our tests, it missed measured formation enthalpies by 0.05 eV per atom and volumes by 1.5% on average. Its competing phases and elements may have used any of our builds. Put on one zero, their energies agreed within 0.13 meV per atom in nine of ten, but about one magnetic run in fifty ended in another state."}, "notes": ["A learned potential took the relaxation's first steps, and DFT finished it. No distortion of lower symmetry was looked for, except any that an order of spins or orbitals brings, so the crystal may be unstable against one.", "The values with spin–orbit coupling rest on a further run, with no atom moved. All the others leave it out. In our tests on six compounds, our DFT code and VASP differed by 0.01 eV per atom on average in the coupling's effect on the formation energy.", "The hull is built from a list of measured and predicted phases of these elements, in the same method. Most of those were relaxed by a learned potential and then loosely by DFT, which in a few left the potential's cell as it was.", "In our tests the cohesive energies of 22 transition metals missed by 0.4 eV per atom on average, and a compound carries its elements' errors in proportion.", "The states at the Fermi level are averaged over about 0.1 eV.", "A label such as Pt1 counts that element's sites, in the structure's order.", "The formation energy is relative to bcc Ba, hcp Mg, fcc Pt and grey Sn.", "Our list of phases has no other structure of this formula, so none was compared.", "r²SCAN puts grey tin, the reference for Sn, about 0.1 eV per atom too far below white tin, the metal (against the real difference in Mehl et al., arXiv:2010.07168). So a metal's formation energy can be about 0.1 eV too high for each Sn atom, as our fit to measured intermetallics also finds, with a wide scatter. That changes its energy above the hull only where elemental Sn is a competing phase."], "structure": {"cell": {"a": 4.709, "c": 10.818}, "sites": [["Ba", "2g", 0, 0.5, 0.2544], ["Mg", "1a", 0, 0, 0], ["Pt", "1c", 0.5, 0.5, 0.5], ["Pt", "1d", 0, 0, 0.5], ["Pt", "2g", 0, 0.5, 0.873], ["Sn", "1b", 0.5, 0.5, 0], ["Sn", "2g", 0, 0.5, 0.6217]], "relaxed_in": "r²SCAN", "before_relaxation": {"source": "a calculated one from the Alexandria database", "space_group": "P-4m2", "cell": {"a": 4.748, "c": 10.892}, "sites": [["Ba", "2g", 0, 0.5, 0.254], ["Mg", "1a", 0, 0, 0], ["Pt", "1c", 0.5, 0.5, 0.5], ["Pt", "1d", 0, 0, 0.5], ["Pt", "2g", 0, 0.5, 0.8732], ["Sn", "1b", 0.5, 0.5, 0], ["Sn", "2g", 0, 0.5, 0.6213]]}}, "values": {"formation_energy_eV_per_atom": -0.855, "energy_above_hull_meV_per_atom": 51, "cohesive_energy_eV_per_atom": 4.68, "band_gap_eV": 0.0, "states_at_fermi_level_per_eV_per_atom": 0.58, "unenhanced_sommerfeld_coefficient_mJ_per_K2_per_mol_of_atoms": 1.36, "density_g_per_cm3": 9.94, "volume_Å3_per_atom": 23.99, "magnetic_order": "none", "formation_energy_with_spin_orbit_eV_per_atom": -0.822, "band_gap_with_spin_orbit_eV": 0.0, "states_at_fermi_level_with_spin_orbit_per_eV_per_atom": 0.55, "dimensions_of_bonding": 3, "is_polar": false, "nearest_neighbours_Å": {"Pt–Sn": 2.7, "Mg–Pt": 2.73, "Ba–Pt": 3.55}, "neighbours": {"Ba": "8 Pt (4 at 3.55 and 4 at 3.60 Å), 6 Sn (4 at 3.59 and 2 at 3.62 Å) and 2 Mg at 3.62 Å [1 more Sn at 3.97 Å]", "Mg": "4 Pt at 2.73 Å, 4 Sn at 3.33 Å and 4 Ba at 3.62 Å [distorted cuboctahedron]", "Pt1 and Pt2": "4 Sn at 2.70 Å, 4 Pt at 3.33 Å and 4 Ba at 3.55 Å", "Pt3": "3 Sn (1 at 2.72 and 2 at 2.73 Å), 2 Mg at 2.73 Å and 4 Ba at 3.60 Å", "Sn1": "4 Pt at 2.73 Å, 4 Mg at 3.33 Å and 4 Ba at 3.62 Å [distorted cuboctahedron]", "Sn2": "5 Pt (4 at 2.70 and 1 at 2.72 Å) and 4 Ba at 3.59 Å [1 more Ba at 3.97 Å]"}, "lowest_mixture_of_other_formulas": [{"formula": "BaPt2Sn2", "space_group": "P2_1/m", "share_of_atoms": 0.5, "formation_energy_eV_per_atom": -0.869, "structure_is_from": "OQMD"}, {"formula": "BaPtSn", "space_group": "P2_13", "share_of_atoms": 0.3, "formation_energy_eV_per_atom": -0.963, "structure_is_by_analogy": true}, {"formula": "MgPt", "space_group": "P4/mmm", "share_of_atoms": 0.2, "formation_energy_eV_per_atom": -0.912, "structure_is_by_analogy": true}], "energy_above_that_mixture_meV_per_atom": 51}, "notes_on_the_results": {"notes": ["No lower state came from starting with parallel or opposed spins."]}, "run_times": {"relaxation_and_ground_state": ["The learned potential PET-MAD, first guess at the structure, which DFT may not use (10 atoms): 12 s on 4 vCPUs (AMD EPYC).", "Our DFT code, r²SCAN single point, 11 runs: from 14 s (10 atoms, 128 k-points, light settings) to 49 s (20 atoms, 64 k-points, spin-polarised, light settings) on 4 vCPUs (AMD EPYC), summing to 5.2 min.", "Our DFT code, r²SCAN single point (20 atoms, 64 k-points, spin-polarised, light settings): 24 s on 16 vCPUs (AMD EPYC).", "Our DFT code, r²SCAN relaxation (10 atoms, 192 k-points, 5 steps): 17 s on 16 vCPUs (AMD EPYC).", "Our DFT code, r²SCAN single point with band energies (10 atoms, 196 k-points, bands at 111 k-points): 22 s on 16 vCPUs (AMD EPYC).", "Our DFT code, r²SCAN single point with density of states (10 atoms, 72 k-points, 576-point k-mesh for the density of states): 39 s on 4 vCPUs (AMD EPYC).", "Our DFT code, r²SCAN+SOC single point with density of states (10 atoms, 72 k-points, 576-point k-mesh for the density of states): 34 s on 16 vCPUs (AMD EPYC).", "Together these used 50 vCPU-minutes."]}}